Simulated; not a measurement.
{"formula": "Ti6FeRu5", "space_group": "Immm", "property": "Bader charges", "method": {"name": "r²SCAN, with Bader's analysis of the density", "program": "our DFT code", "known_error": "In our tests on over 100 crystals, our DFT code's and VASP's mean charges of an element differed by 0.01 e in the median, and by about 0.3 e at most, in perchlorates, where our DFT code's match a calculation with all the electrons."}, "notes": ["Sites are numbered by element in the order of the structure's list, and are given only where an element's atoms differ by 0.05 e or more.", "A Bader charge is not an oxidation state: in a salt it's usually smaller, and in an alloy it also counts how the atoms share the space.", "Our own script averages the atoms' charges, and gives any maximum of the density on a bond between two like atoms of a non-metal or metalloid to those atoms.", "Electrons between the atoms, as in an electride, count as an atom's unless the density has a maximum there.", "The remaining notes are on the crystal's structure and ground state.", "r²SCAN puts the magnetic metals Cr, Fe and Co too low in energy beside many of their compounds, so one that has been made can seem unstable, most of all where that element is among its competing phases."], "structure": {"cell": {"a": 4.31, "b": 6.1, "c": 12.926}, "sites": [["Ti", "4g", 0, 0.2461, 0], ["Ti", "8l", 0, 0.2521, 0.3351], ["Fe", "2b", 0, 0.5, 0.5], ["Ru", "2c", 0.5, 0.5, 0], ["Ru", "4i", 0, 0, 0.1655], ["Ru", "4j", 0.5, 0, 0.3332]], "relaxed_in": "r²SCAN", "starting_structure": "a calculated one from the Alexandria database"}, "values": {"mean_charges_e": {"Ti": 1.43, "Fe": -1.0, "Ru": -1.51}, "charges_of_unlike_sites_e": {"Ru1": -1.56, "Ru2": -1.56, "Ru3": -1.43}, "mean_basin_volumes_Å3": {"Ti": 9.2, "Fe": 15.8, "Ru": 19.8}}, "ground_state": {"method": "r²SCAN", "program": "our DFT code", "energy_above_hull_meV_per_atom": 9, "magnetic_order": "none"}, "run_times": {"this_property": ["Our DFT code, r²SCAN single point with Bader charges (12 atoms, 540 k-points): 15 s on 16 vCPUs (AMD EPYC)."]}}